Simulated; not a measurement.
{"series": "Core levels after a step on several surfaces: first HfCl₄ binds at X–H and loses Cl as HCl; then the grafted group loses Cl as HCl to another X–H; and in this step H₂O replaces the grafted group's Cl with OH, releasing HCl", "what_changes": "the surface", "about": "These values are gathered from the members' own records, and the series may have further members that aren't given here. A pair of members is compared in the methods that have both. The methods disagree on it if two put it in opposite orders, each by more than any stated margin, and it's otherwise too close to tell if one is within that margin. Signs are counted likewise. A percentage is null where the mean size is within the margin. Agreement between methods doesn't show that they're right.", "quantities": [{"quantity": "Hf 4f7/2 binding energy from the clean face's vacuum level, in eV", "methods_and_checks": ["Plane-wave PAW DFT in VASP 6.6.1, as the difference of total energies with and without a core hole, corrected on a surface for the hole's periodic images. Each functional takes the same structure, which r²SCAN+rVV10 in our DFT code relaxed, mostly from a learned potential's proposal. Each element's binding energies are tied to one measured line, so the functionals' agreement on their size shows little, and it's their changes between members that test them. The runs have a frozen core, and on our test molecules r²SCAN's 2p shifts of Al, Si, P and S were on average 6 to 7% larger than all-electron PySCF's, by up to 0.6 eV, and some metals' were off by as large a share or more. A small shift whose initial- and final-state parts nearly cancel can be off by a larger one. A member with unlike atoms of an element gives the sort that its note names. Unless the quantity names an element, that atom can be of another element from one member to the next, as the one that binds comes first. Outside metals each face has its own zero, its vacuum level, so a change of binding energy between faces includes that of their potentials, and spectra wouldn't show it as it stands. Members can differ in their site and coverage, and their own records have the known errors."], "members": [{"member": "amorphous SiO₂ with 4.1 OH per nm²", "note": "4f7/2 of Hf in ClHHfO, bonded to O and Cl, and to 3 O of the surface; its sort is unchecked against measurements", "r²SCAN": 23.08, "HSE06": 23.09, "PBEsol": 22.7}, {"member": "hydroxylated monoclinic HfO₂(-111), with 2.3 terminal OH and 2.3 bridging OH per nm²", "note": "4f7/2 of Hf in ClHHfO, bonded to O and Cl, and to 2 O of the surface; its sort is unchecked against measurements", "r²SCAN": 21.76, "HSE06": 21.77, "PBEsol": 21.41}], "agreement": {"margin": 0.1, "all methods": {"on_each_member's_sign": {"agree": 2, "disagree": 0}, "on_each_pair's_order": {"agree": 1, "disagree": 0}}, "HSE06 against r²SCAN": {"on_each_member's_sign": {"agree": 2, "disagree": 0}, "on_each_pair's_order": {"agree": 1, "disagree": 0}, "mean_difference": 0.01, "mean_absolute_difference_as_percent_of_the_mean_size": 0.0, "mean_absolute_difference_in_changes_between_members_as_percent_of_their_mean_size": 0.0}, "PBEsol against r²SCAN": {"on_each_member's_sign": {"agree": 2, "disagree": 0}, "on_each_pair's_order": {"agree": 1, "disagree": 0}, "mean_difference": -0.365, "mean_absolute_difference_as_percent_of_the_mean_size": 1.6, "mean_absolute_difference_in_changes_between_members_as_percent_of_their_mean_size": 2.3}}}, {"quantity": "Cl 2p3/2 binding energy from the clean face's vacuum level, in eV", "methods_and_checks": ["Plane-wave PAW DFT in VASP 6.6.1, as the difference of total energies with and without a core hole, corrected on a surface for the hole's periodic images. Each functional takes the same structure, which r²SCAN+rVV10 in our DFT code relaxed, mostly from a learned potential's proposal. Each element's binding energies are tied to one measured line, so the functionals' agreement on their size shows little, and it's their changes between members that test them. The runs have a frozen core, and on our test molecules r²SCAN's 2p shifts of Al, Si, P and S were on average 6 to 7% larger than all-electron PySCF's, by up to 0.6 eV, and some metals' were off by as large a share or more. A small shift whose initial- and final-state parts nearly cancel can be off by a larger one. A member with unlike atoms of an element gives the sort that its note names. Unless the quantity names an element, that atom can be of another element from one member to the next, as the one that binds comes first. Outside metals each face has its own zero, its vacuum level, so a change of binding energy between faces includes that of their potentials, and spectra wouldn't show it as it stands. Members can differ in their site and coverage, and their own records have the known errors."], "members": [{"member": "amorphous SiO₂ with 4.1 OH per nm²", "note": "2p3/2 of Cl in ClHHfO, bonded to Hf; its sort is unchecked against measurements", "r²SCAN": 205.05, "HSE06": 205.08, "PBEsol": 205.07}, {"member": "hydroxylated monoclinic HfO₂(-111), with 2.3 terminal OH and 2.3 bridging OH per nm²", "note": "2p3/2 of Cl in ClHHfO, bonded to Hf; its sort is unchecked against measurements", "r²SCAN": 204.32, "HSE06": 204.38, "PBEsol": 204.29}], "agreement": {"margin": 0.1, "all methods": {"on_each_member's_sign": {"agree": 2, "disagree": 0}, "on_each_pair's_order": {"agree": 1, "disagree": 0}}, "HSE06 against r²SCAN": {"on_each_member's_sign": {"agree": 2, "disagree": 0}, "on_each_pair's_order": {"agree": 1, "disagree": 0}, "mean_difference": 0.045, "mean_absolute_difference_as_percent_of_the_mean_size": 0.0, "mean_absolute_difference_in_changes_between_members_as_percent_of_their_mean_size": 4.1}, "PBEsol against r²SCAN": {"on_each_member's_sign": {"agree": 2, "disagree": 0}, "on_each_pair's_order": {"agree": 1, "disagree": 0}, "mean_difference": -0.005, "mean_absolute_difference_as_percent_of_the_mean_size": 0.0, "mean_absolute_difference_in_changes_between_members_as_percent_of_their_mean_size": 6.8}}}, {"quantity": "O 1s binding energy from the clean face's vacuum level, in eV", "methods_and_checks": ["Plane-wave PAW DFT in VASP 6.6.1, as the difference of total energies with and without a core hole, corrected on a surface for the hole's periodic images. Each functional takes the same structure, which r²SCAN+rVV10 in our DFT code relaxed, mostly from a learned potential's proposal. Each element's binding energies are tied to one measured line, so the functionals' agreement on their size shows little, and it's their changes between members that test them. The runs have a frozen core, and on our test molecules r²SCAN's 2p shifts of Al, Si, P and S were on average 6 to 7% larger than all-electron PySCF's, by up to 0.6 eV, and some metals' were off by as large a share or more. A small shift whose initial- and final-state parts nearly cancel can be off by a larger one. A member with unlike atoms of an element gives the sort that its note names. Unless the quantity names an element, that atom can be of another element from one member to the next, as the one that binds comes first. Outside metals each face has its own zero, its vacuum level, so a change of binding energy between faces includes that of their potentials, and spectra wouldn't show it as it stands. Members can differ in their site and coverage, and their own records have the known errors."], "members": [{"member": "amorphous SiO₂ with 4.1 OH per nm²", "note": "1s of O in ClHHfO, bonded to H and Hf; its sort is unchecked against measurements", "r²SCAN": 537.92, "HSE06": 537.92, "PBEsol": 537.94}, {"member": "hydroxylated monoclinic HfO₂(-111), with 2.3 terminal OH and 2.3 bridging OH per nm²", "note": "1s of O in ClHHfO, bonded to H and Hf, and to Hf of the surface; its sort is unchecked against measurements", "r²SCAN": 537.41, "HSE06": 537.44, "PBEsol": 537.39}], "agreement": {"margin": 0.1, "all methods": {"on_each_member's_sign": {"agree": 2, "disagree": 0}, "on_each_pair's_order": {"agree": 1, "disagree": 0}}, "HSE06 against r²SCAN": {"on_each_member's_sign": {"agree": 2, "disagree": 0}, "on_each_pair's_order": {"agree": 1, "disagree": 0}, "mean_difference": 0.015, "mean_absolute_difference_as_percent_of_the_mean_size": 0.0, "mean_absolute_difference_in_changes_between_members_as_percent_of_their_mean_size": 5.9}, "PBEsol against r²SCAN": {"on_each_member's_sign": {"agree": 2, "disagree": 0}, "on_each_pair's_order": {"agree": 1, "disagree": 0}, "mean_difference": 0.0, "mean_absolute_difference_as_percent_of_the_mean_size": 0.0, "mean_absolute_difference_in_changes_between_members_as_percent_of_their_mean_size": 7.8}}}, {"quantity": "shift from the substrate's own line, of a surface atom that the species has changed, in eV", "methods_and_checks": ["Plane-wave PAW DFT in VASP 6.6.1, as the difference of total energies with and without a core hole, corrected on a surface for the hole's periodic images. Each functional takes the same structure, which r²SCAN+rVV10 in our DFT code relaxed, mostly from a learned potential's proposal. Each element's binding energies are tied to one measured line, so the functionals' agreement on their size shows little, and it's their changes between members that test them. The runs have a frozen core, and on our test molecules r²SCAN's 2p shifts of Al, Si, P and S were on average 6 to 7% larger than all-electron PySCF's, by up to 0.6 eV, and some metals' were off by as large a share or more. A small shift whose initial- and final-state parts nearly cancel can be off by a larger one. A member with unlike atoms of an element gives the sort that its note names. Unless the quantity names an element, that atom can be of another element from one member to the next, as the one that binds comes first. Outside metals each face has its own zero, its vacuum level, so a change of binding energy between faces includes that of their potentials, and spectra wouldn't show it as it stands. Members can differ in their site and coverage, and their own records have the known errors."], "members": [{"member": "amorphous SiO₂ with 4.1 OH per nm²", "note": "1s of surface O bonded to Si, and to Hf of the species; the mean of 1 at -1.17 and 1 at -0.85 in r²SCAN; its sort is unchecked against measurements", "r²SCAN": -1.01, "HSE06": -0.98, "PBEsol": -0.91}, {"member": "hydroxylated monoclinic HfO₂(-111), with 2.3 terminal OH and 2.3 bridging OH per nm²", "note": "4f7/2 of surface Hf bonded to 6 O, and to O of the species; its sort is unchecked against measurements", "r²SCAN": 0.31, "HSE06": 0.34, "PBEsol": 0.29}], "agreement": {"margin": 0.1, "all methods": {"on_each_member's_sign": {"agree": 2, "disagree": 0}, "on_each_pair's_order": {"agree": 1, "disagree": 0}}, "HSE06 against r²SCAN": {"on_each_member's_sign": {"agree": 2, "disagree": 0}, "on_each_pair's_order": {"agree": 1, "disagree": 0}, "mean_difference": 0.03, "mean_absolute_difference_as_percent_of_the_mean_size": 4.5, "mean_absolute_difference_in_changes_between_members_as_percent_of_their_mean_size": 0.0}, "PBEsol against r²SCAN": {"on_each_member's_sign": {"agree": 2, "disagree": 0}, "on_each_pair's_order": {"agree": 1, "disagree": 0}, "mean_difference": 0.04, "mean_absolute_difference_as_percent_of_the_mean_size": 9.1, "mean_absolute_difference_in_changes_between_members_as_percent_of_their_mean_size": 9.1}}}]}